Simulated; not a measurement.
{"formula": "K2AuPuO6", "space_group": "I4/mmm", "property": "refractive index and optical absorption", "method": {"name": "r²SCAN by independent particles, moved to HSE06's gap, without excitons, local fields, phonons or spin–orbit coupling", "program": "dft", "known_error": "We have no test on magnets, and in our tests on 54 other crystals with direct gaps over 1.2 eV, it missed the refractive index measured below the gap by 3% on average."}, "notes": ["Spin–orbit coupling, which is left out, splits a partly filled f shell, and may change the gap and this spectrum markedly.", "The onsets share the error of HSE06's gap. We have no test on such magnets, and in our tests on four magnetic dioxides of actinides HSE06 missed the measured gap by 0.3 eV on average.", "The remaining notes are on the crystal's structure and ground state.", "A partly filled 5f shell has several states in r²SCAN, and a calculation can end in one that is up to 0.1 eV per atom above the lowest, with another gap and another ranking of the magnetic orders.", "r²SCAN puts the filled 5f levels of plutonium too high and the empty ones too low, so the real gap may be much wider than r²SCAN's, as it was by 1.5 to 2 eV in our tests of three dioxides.", "With spin–orbit coupling a gap in r²SCAN is usually too narrow, so it needn't be nearer the real one than the gap without.", "r²SCAN can choose the wrong magnetic order, or give one to a crystal that really has none."], "caution": "Some of these results are doubtful; see the notes after them.", "structure": {"cell": {"a": 5.725, "c": 9.447}, "sites": [["K", "4d", 0, 0.5, 0.25], ["Au", "2a", 0, 0, 0], ["Pu", "2b", 0, 0, 0.5], ["O", "4e", 0, 0, 0.3061], ["O", "8h", 0.2431, 0.2431, 0]], "relaxed_in": "r²SCAN", "starting_structure": "a calculated one from the Alexandria database"}, "values": {"refractive_index_at_long_wavelengths": 2.51, "electronic_permittivity": 6.31, "refractive_index_at_589_nm": 3.24, "refractive_index_at_589_nm_by_polarisation": {"across c": 3.67, "along c": 2.15}, "birefringence_at_long_wavelengths": 0.666, "birefringence_at_589_nm": 1.585, "abbe_number": null, "onset_of_direct_absorption_at_1_per_μm_eV": 1.92, "onset_above_band_gap_eV": 0.04, "onset_of_direct_absorption_at_10_per_μm_eV": 2.3, "direct_absorption_at_589_nm_per_μm": 1.8, "efficiency_of_an_ideal_solar_cell_0.5_μm_thick_by_direct_absorption_percent": 22.3}, "ground_state": {"method": "r²SCAN", "program": "dft", "energy_above_hull_meV_per_atom": 41, "magnetic_order": "antiferromagnetic"}, "notes_on_the_results": {"notes": ["Every transition is moved up by 0.90 eV, which makes the least direct gap 1.92 eV, as in HSE06. The band gap in HSE06 is 1.88 eV, and without phonons nothing is absorbed between the two.", "The transition across r²SCAN's least direct gap is weak: its Kane energy 2|p|²/m is 0.04 eV, as a mean over polarisations (0.05 across c and 0.00 along c). That is summed over the 2 transitions within about 0.03 eV of the lowest. The first transition at that point whose mean Kane energy is 1 eV or more lies 0.43 eV higher.", "Some polarisation reaches 1 per μm at 1.92 eV, and at 2.38 eV all of them do, a spread of 0.47 eV. By axis, it is first reached at 1.92 eV across c and 2.38 eV along c.", "Up to 9 eV, the mean ε₂, smoothed by 0.1 eV, has peaks of 12 at 2.5 eV, 4.2 at 4.9 eV, 5.1 at 5.6 eV and 5.0 at 6.8 eV.", "Light of 589 nm lies above the direct gap, so the index there is the real part of a complex one, which we haven't tested and which can change fast with the wavelength. The mean index rises by 0.6784 from 656 to 486 nm, for an Abbe number of 3.3, which doesn't count, since the crystal absorbs at or near those wavelengths.", "Sunlight (AM1.5G) offers 17.4 mA/cm² above the band gap of 1.88 eV, of which a film 500 nm thick on a mirror, with no reflection at its front, absorbs 15.3. With only the radiative loss of a perfect absorber with that gap, a film's efficiency would be 22.3%.", "In a magnet one shift for all transitions is crude, and those within an ion's own shell, which colour many such crystals, are missing. With Pu, spin–orbit coupling could lower the edge by anything from almost nothing to about 1.2 eV, and no value from this spectrum is corrected for that. If p, d or f levels of Au and Pu form a band edge, spin–orbit coupling mixes them, which can brighten a weak or forbidden transition, though not one that parity forbids, and can shrink the spread between polarisations. r²SCAN misplaces the f levels of Pu, so the transitions from or to them are unreliable.", "The order of its spins splits polarisations that the given structure makes alike, so the spread of the onsets is unsure, and the birefringence may owe something to that order.", "The remaining notes are on the crystal's structure and ground state.", "The ground state's moments on plutonium are the spins alone, without the orbital moments that spin–orbit coupling brings. The real moments on plutonium, and their order, may be quite different, or they may vanish."]}, "run_times": {"this_property": ["HSE06 single point with band energies (20 atoms, 24 k-points, bands at 8 k-points, spin-polarised): 5.5 min on 16 vCPUs (Intel Xeon).", "PBEsol+U single point, 6 runs (20 atoms, 15 k-points, spin-polarised): 32 to 56 s each on 4 vCPUs (Intel Xeon), summing to 4.8 min.", "PBEsol+U search for the lowest filling of the orbitals (20 atoms, 15 k-points, spin-polarised, light settings): 4.2 min on 4 vCPUs (Intel Xeon).", "HSE06 single point (20 atoms, 24 k-points, spin-polarised): 6.2 min on 16 vCPUs (Intel Xeon).", "r²SCAN single point with independent-particle optics, 2 runs (20 atoms, 128 k-points, spin-polarised): 42 s (1 k-point for the optics, 51 empty bands) and 24 min (89 empty bands, k·p interpolation between the k-points) on 16 vCPUs.", "Together these used 10 vCPU-hours."]}}